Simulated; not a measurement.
{"formula": "Zr2NbFe5B2", "space_group": "P4/mbm", "property": "relaxed structure and formation energy", "method": {"name": "r²SCAN", "program": "dft", "known_error": "On alloys and other crystals with few anions or none in our tests, it missed measured formation enthalpies by 0.05 eV per atom and volumes by 1.5% on average. Its competing phases and elements may have used any of our builds. Put on one zero, their energies agreed within 0.13 meV per atom in nine of ten, but about one magnetic run in fifty ended in another state."}, "notes": ["A learned potential took the relaxation's first steps, and DFT finished it. No distortion of lower symmetry was looked for, except any that an order of spins or orbitals brings, so the crystal may be unstable against one.", "The hull is built from a list of measured and predicted phases of these elements, in the same method. Most of those were relaxed by a learned potential and then loosely by DFT, which in a few left the potential's cell as it was.", "In our tests the cohesive energies of 22 transition metals missed by 0.4 eV per atom on average, and a compound carries its elements' errors in proportion.", "The states at the Fermi level are averaged over about 0.1 eV.", "A label such as Fe1 counts that element's sites, in the structure's order.", "Our list of phases has no other structure of this formula, so none was compared.", "r²SCAN puts the magnetic metals Cr, Fe and Co too low in energy beside many of their compounds, so one that has been made can seem unstable, most of all where that element is among its competing phases. In our tests, the formation energies of CoSb, Co₂P, Zr₂Co, HfCo₂, FeGe, FeSi and Cr₃Si lay about 0.1 to 0.2 eV per atom above measured ones, but those of Pt's alloys with Cr or Fe (CrPt₃, FePt, FePt₃ and Fe₃Pt) lay about as far below."], "values": {"formation_energy_eV_per_atom": -0.208, "energy_above_hull_meV_per_atom": 217, "cohesive_energy_eV_per_atom": 5.56, "band_gap_eV": 0.0, "states_at_fermi_level_per_eV_per_atom": 0.36, "unenhanced_sommerfeld_coefficient_mJ_per_K2_per_mol_of_atoms": 0.84, "density_g_per_cm3": 8.08, "volume_Å3_per_atom": 11.85, "magnetic_order": "none", "dimensions_of_bonding": 3, "is_polar": false, "nearest_neighbours_Å": {"Fe–B": 2.1, "Nb–Fe": 2.55, "Zr–B": 2.6}, "neighbours": {"Zr": "3 B (1 at 2.60 and 2 at 2.67 Å), 10 Fe (2 at 2.66, 4 at 2.76 and 4 at 2.79 Å), 2 Zr at 2.98 Å and 2 Nb at 3.29 Å", "Nb": "8 Fe at 2.55 Å, 2 Nb at 2.98 Å and 4 Zr at 3.29 Å", "Fe1": "4 B at 2.12 Å, 4 Fe at 2.56 Å and 4 Zr at 2.66 Å", "Fe2": "2 B at 2.10 Å (90° apart), 2 Nb at 2.55 Å, 6 Fe at 2.56 to 2.98 Å and 4 Zr (2 at 2.76 and 2 at 2.79 Å)", "B": "6 Fe (4 at 2.10 and 2 at 2.12 Å) and 3 Zr (1 at 2.60 and 2 at 2.67 Å)"}, "lowest_mixture_of_other_formulas": [{"formula": "ZrFe5", "space_group": "F-43m", "share_of_atoms": 0.4, "formation_energy_eV_per_atom": -0.113, "structure_is_by_analogy": true}, {"formula": "ZrFe2", "space_group": "Fd-3m", "share_of_atoms": 0.25, "formation_energy_eV_per_atom": -0.199, "structure_is_from": "the Materials Project"}, {"formula": "NbB", "space_group": "Cmcm", "share_of_atoms": 0.2, "formation_energy_eV_per_atom": -0.851, "structure_is_from": "the Materials Project"}, {"formula": "ZrB2", "space_group": "P6/mmm", "share_of_atoms": 0.15, "formation_energy_eV_per_atom": -1.063, "structure_is_from": "the Materials Project"}], "energy_above_that_mixture_meV_per_atom": 217}, "structure": {"cell": {"a": 8.92, "c": 2.977}, "sites": [["Zr", "4g", 0.1747, 0.6747, 0], ["Nb", "2a", 0, 0, 0], ["Fe", "2c", 0, 0.5, 0.5], ["Fe", "8j", 0.0695, 0.2221, 0.5], ["B", "4g", 0.3806, 0.8806, 0]], "relaxed_in": "r²SCAN", "before_relaxation": {"source": "a guess, made by putting other elements into a known structure and scaling its cell", "space_group": "P4/mbm", "cell": {"a": 9.06, "c": 2.961}, "sites": [["Zr", "4g", 0.1758, 0.6758, 0], ["Nb", "2a", 0, 0, 0], ["Fe", "2c", 0, 0.5, 0.5], ["Fe", "8j", 0.0703, 0.2183, 0.5], ["B", "4g", 0.379, 0.879, 0]]}}, "notes_on_the_results": {"notes": ["The formation energy is relative to ω-Zr (lower in r²SCAN than its usual form), bcc Nb, ferromagnetic bcc Fe and α-rhombohedral B.", "This is the lowest state found from 15 collinear starts. With the two compared states relaxed and with the full k-points, this state lies 24 meV per magnetic atom below parallel spins. The atoms that count as magnetic here are 1/5 of the Fe."]}, "run_times": {"relaxation_and_ground_state": ["The learned potential PET-OMat, first guess at the structure, which DFT may not use (20 atoms): 9 s on 4 vCPUs (AMD EPYC).", "r²SCAN single point, 9 runs (20 atoms): from 18 s (128 k-points, light settings) to 65 s (144 k-points, spin-polarised, light settings) on 4 vCPUs (Intel Xeon), summing to 6.8 min.", "r²SCAN single point, 16 runs (spin-polarised): from 10 s (20 atoms, 112 k-points, light settings) to 78 s (40 atoms, 72 k-points, light settings) on 16 vCPUs, summing to 9.9 min.", "r²SCAN relaxation, 4 runs (20 atoms): from 12 s (162 k-points, 5 steps) to 1.9 min (144 k-points, spin-polarised, 14 steps) on 16 vCPUs, summing to 3.9 min.", "r²SCAN single point (20 atoms, 112 k-points, spin-polarised, light settings): 1.9 min on 4 vCPUs (Intel Xeon).", "r²SCAN single point (20 atoms, 144 k-points, spin-polarised, light settings): 20 s on 16 vCPUs (Intel Xeon).", "r²SCAN single point with band energies (20 atoms, 224 k-points, bands at 106 k-points): 29 s on 16 vCPUs (Intel Xeon).", "Together these used 4.5 vCPU-hours."]}}